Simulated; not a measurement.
{"formula": "VSbS2", "space_group": "C2/c", "property": "orbital make-up of the electronic states", "method": {"name": "r²SCAN, with Löwdin's projections of the states", "program": "our DFT code", "known_error": "In our tests on 61 crystals, our DFT code and VASP agreed within 0.05 eV on a centre and 1 point on a share nine times in ten, but another choice of orbitals often changes a share by 10 to 60% of itself, and typically moves a centre by 0.1 eV, or by 0.3 for an early metal's d and 0.7 for a metal's p."}, "notes": ["Our DFT code projects the states on free atoms' orbitals, made orthogonal by Löwdin's method, and our own script averages over energy, so counts and shares are approximate.", "A shell's centre is the mean energy of the middle 80% of its filled states, over all its element's atoms, and its marks are the means around their 10% and 90% points. Its count includes its share of the bonds, so a formally empty shell has one too.", "Energies are from the Fermi level, and states are counted down to −17 eV. A shell may have gaps between its marks, so its centre is a mean and needn't be a level. Weight in a distant band can pull a mark far out, and the centre too.", "Densities of states are of both spins, and are converged to about 5%, except beside narrow peaks and in dips. Those at the Fermi level are averaged over about 0.1 eV, so beside a steep edge they take in its tail.", "The rest of the states lies in shells that aren't named, such as most elements' outer s, or in no orbital, as between the atoms. Most metals' empty p shells aren't projected on, so their neighbours' counts and shares take in part of that weight.", "These states are calculated without spin–orbit coupling, which would split Sb 5p.", "The remaining notes are on the crystal's structure and ground state.", "Without a U, r²SCAN can turn an insulating sulfide or selenide with moments into a metal, as r²SCAN did GaV₄S₈ in our tests, though most such metals had no gap in HSE06 either.", "r²SCAN can give a metal moments that are too large, or that the real one lacks, and can choose the wrong order."], "caution": "The crystal's structure or ground state is in some doubt; see the notes after the results.", "structure": {"cell": {"a": 16.488, "b": 3.354, "c": 6.075, "beta": 98.66}, "sites": [["V", "4c", 0.25, 0.25, 0], ["Sb", "4e", 0, 0.1425, 0.25], ["S", "8f", 0.1656, 0.2438, 0.2985]], "relaxed_in": "r²SCAN", "starting_structure": "a calculated one from the Alexandria database"}, "values": {"filled_shells": {"V 3d": {"electrons_per_atom": 3.7, "centre_eV": -2.22, "lower_mark_eV": -6.0, "upper_mark_eV": -0.3}, "Sb 5s": {"electrons_per_atom": 1.9, "centre_eV": -8.94, "lower_mark_eV": -11.8, "upper_mark_eV": -3.0}, "Sb 5p": {"electrons_per_atom": 2.8, "centre_eV": -3.41, "lower_mark_eV": null, "upper_mark_eV": -0.7}, "S 3p": {"electrons_per_atom": 4.7, "centre_eV": -3.7, "lower_mark_eV": -5.8, "upper_mark_eV": -1.6}}, "states_at_the_fermi_level_per_eV_per_atom": 0.36, "mean_states_per_eV_per_atom_in_ranges_from_the_fermi_level": {"−1.5 to 0 eV": 0.51, "−0.3 to 0 eV": 0.55, "0 to 0.3 eV": 0.4, "0 to 1.5 eV": 0.38}, "shares_at_the_fermi_level_percent": {"V 3d": 52, "Sb 5p": 22, "S 3p": 19, "Sb 5s": 4, "the rest": 3}, "states_at_the_fermi_level_per_eV_per_atom_of_its_element": {"V 3d": 0.74, "Sb 5s": 0.053, "Sb 5p": 0.32, "S 3p": 0.14}}, "ground_state": {"method": "r²SCAN", "program": "our DFT code", "energy_above_hull_meV_per_atom": 83, "magnetic_order": "antiferromagnetic"}, "notes_on_the_results": {"notes": ["Part of Sb 5p lies far down, among the s bands, which pull its lower mark down to −8.7 eV, so that isn't given as a value.", "Within 1.5 eV of the Fermi level the density of states, per eV and atom and averaged over about 0.1 eV, is highest (0.79) at −0.55 eV. It stays above half of that from −0.97 to −0.08 eV. Within 1.5 eV of the Fermi level it is lowest (0.22) at +1.05 eV.", "The remaining notes are on the crystal's structure and ground state.", "Against the structure on which the magnetic orders were first compared, the lowest one's relaxation strains the crystal by up to 3.0% and shifts atoms by up to 0.05 Å."]}, "run_times": {"this_property": ["Our DFT code, r²SCAN single point with density of states (8 atoms, 726 k-points, 4,400-point k-mesh for the density of states, spin-polarised): 5.1 min on 16 vCPUs (AMD EPYC)."]}}